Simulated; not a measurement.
{"formula": "La", "space_group": "P6_3/mmc", "property": "the elastic constants, and the bulk, shear and Young's moduli", "method": {"name": "small strains, starting from the crystal as relaxed in r²SCAN+D4", "program": "our DFT code", "run_in": "r²SCAN+D4", "as_run": ["Our DFT code strained the relaxed crystal, in r²SCAN+D4."], "in_general": "The cell is strained slightly along each independent direction, its atoms are relaxed, and the elastic constants are read from the stresses, in the ground state's own method and magnetic order. The moduli are Hill's means for a dense polycrystal at 0 K. They say how a perfect crystal gives at first, and nothing of when it yields or breaks. Our DFT code, VASP or ABINIT gives the forces and stresses, and our own scripts fit the constants to them. Outside our DFT code they also relax the atoms, and they correct VASP's stress for its cutoff."}, "notes": ["Our DFT code strained the relaxed crystal, in r²SCAN+D4."], "structure": {"cell": {"a": 3.762, "c": 11.971}, "sites": [["La", "2a", 0, 0, 0], ["La", "2c", "1/3", "2/3", 0.25]], "relaxed_in": "r²SCAN+D4", "starting_structure": "a measured one from the Crystallography Open Database"}, "values": {"bulk_modulus_in_GPa": 23, "shear_modulus_in_GPa": 13, "Young's_modulus_in_GPa": 32}, "notes_on_the_results": {"notes": ["Elastic constants in GPa (atoms relaxed under strains of about 2%, x along a and y in the plane of a and b): C₁₁ = 41.0, C₁₂ = 18.2, C₁₃ = 10.6, C₃₃ = 47.1, C₄₄ = 11.6.", "A polycrystal, by Hill's mean: bulk modulus 23.1 GPa, shear modulus 12.7 GPa, Young's modulus 32.2 GPa, Poisson's ratio 0.27.", "A scan of these strained cells with the program dftd4 found no sharp step in D4."]}, "run_times": {"this_calculation": ["Our DFT code, r²SCAN+D4 relaxation in a fixed cell for the elastic constants, 5 runs (4 atoms, 2,800 k-points): from 8 s (1 step) to 88 s (4 steps) on 16 vCPUs, summing to 3.0 min.", "dftd4, D4 dispersion coefficients under strain (4 atoms): 1 s on 4 vCPUs (Intel Xeon).", "Together these used 49 vCPU-minutes."]}}